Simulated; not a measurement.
{"formula": "C12H10CoN8", "space_group": "P-1", "property": "band gap", "method": {"name": "HSE06, without phonons or spin–orbit coupling", "program": "dft", "known_error": "In our tests on 44 magnetic insulators of 3d metals, HSE06 missed the measured gap, mostly an edge of absorption, by 0.7 eV on average, and was usually too wide."}, "notes": ["Whether the gap is direct is judged in the zone of the magnetic cell, which is twice as large as the crystal's primitive cell and folds its bands.", "HSE06 can open a false gap in a magnetic chalcogenide, pnictide or intermetallic compound of V, Cr, Fe, Co or Ni that is really a metal, or make a real gap far too wide: in one of our tests three times the measured one.", "Excitations within a partly filled d shell can absorb light far below this gap.", "The remaining notes are on the crystal's structure and ground state.", "r²SCAN makes azides too stable beside N₂. So an azide can seem stable though the real one would release energy by giving off N₂.", "r²SCAN+rVV10 can choose the wrong magnetic order, or give one to a crystal that really has none."], "values": {"band_gap_eV": 2.77, "gap_type": "indirect, but nearly direct", "least_direct_gap_eV": 2.79}, "structure": {"cell": {"a": 8.167, "b": 8.239, "c": 10.08, "alpha": 87.01, "beta": 68.85, "gamma": 77.9}, "sites": [["Co", "2i", 0.1903, 0.4844, 0.0243], ["C", "2i", 0.0092, 0.931, 0.6982], ["C", "2i", 0.0126, 0.3892, 0.3245], ["C", "2i", 0.0979, 0.1485, 0.1872], ["C", "2i", 0.094, 0.6824, 0.5574], ["C", "2i", 0.1081, 0.8454, 0.5707], ["C", "2i", 0.1982, 0.9133, 0.0121], ["C", "2i", 0.2131, 0.06, 0.0545], ["C", "2i", 0.3182, 0.8257, 0.8799], ["C", "2i", 0.3933, 0.598, 0.7297], ["C", "2i", 0.4466, 0.8997, 0.7768], ["C", "2i", 0.4534, 0.1797, 0.353], ["C", "2i", 0.4837, 0.3327, 0.3786], ["N", "2i", 0.0781, 0.3791, 0.9033], ["N", "2i", 0.1041, 0.3103, 0.1984], ["N", "2i", 0.1566, 0.3003, 0.7942], ["N", "2i", 0.2312, 0.2255, 0.6884], ["N", "2i", 0.271, 0.6038, 0.1601], ["N", "2i", 0.2978, 0.6711, 0.8578], ["N", "2i", 0.4151, 0.6343, 0.1181], ["N", "2i", 0.4431, 0.3315, 0.922], ["H", "2i", 0.0121, 0.0602, 0.7091], ["H", "2i", 0.0256, 0.5164, 0.3298], ["H", "2i", 0.0902, 0.8533, 0.0749], ["H", "2i", 0.1649, 0.6119, 0.4583], ["H", "2i", 0.1921, 0.9058, 0.4818], ["H", "2i", 0.319, 0.1212, 0.9895], ["H", "2i", 0.3557, 0.1237, 0.4351], ["H", "2i", 0.3722, 0.4759, 0.715], ["H", "2i", 0.4118, 0.3969, 0.4805], ["H", "2i", 0.4632, 0.0215, 0.7979]], "relaxed_in": "r²SCAN+rVV10", "starting_structure": "a measured one from the Crystallography Open Database"}, "ground_state": {"method": "r²SCAN+rVV10", "program": "dft", "energy_above_hull_meV_per_atom": 303, "band_gap_eV": 1.34, "magnetic_order": "antiferromagnetic"}, "run_times": {"this_property": ["HSE06 single point with band energies (124 atoms, 4 k-points, bands at 7 k-points, spin-polarised): 5.8 min on 32 vCPUs (AMD EPYC)."]}}